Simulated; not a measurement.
{"formula": "La2YO3", "space_group": "P-3m1", "property": "electron–phonon coupling and superconductivity", "method": {"name": "Harmonic phonons and their coupling to the electrons by linear response in r²SCAN, without spin–orbit coupling, and then the isotropic Eliashberg equations, with an assumed μ* of 0.13, the conventional value (arXiv:cond-mat/9604124), which we take at the phonons' root mean square energy", "program": "dft", "known_error": "In our tests on 39 superconductors it gave 0.3 to 5.5 times the measured transition temperature, and typically 1.3 times, on 20 its λ was typically 1.5 times the value inferred from experiment, and a few metals that hardly superconduct, or don't, got transitions of up to 12 K."}, "notes": ["The mesh of phonons stands for a supercell 15 Å wide. The electrons' smearing of 0.4 eV, with which the phonons were calculated, can hide a weak charge-density wave. For the sums over the Fermi surface, the phonons and their coupling were interpolated onto a much denser mesh.", "Our own script gets the gap at 0 K, which is Δ and not 2Δ, from the isotropic transition by Mitrović's fit, the coherence length from that gap, and the penetration depth from λ and the plasma energy, as means over directions for a crystal without defects."], "structure": {"cell": {"a": 3.512, "c": 8.968}, "sites": [["La", "2d", "1/3", "2/3", 0.3295], ["Y", "1a", 0, 0, 0], ["O", "1b", 0, 0, 0.5], ["O", "2d", "1/3", "2/3", 0.8687]], "relaxed_in": "r²SCAN", "starting_structure": "a calculated one from the Open Quantum Materials Database"}, "values": {"electron_phonon_coupling_lambda": 0.92, "lambda_by_the_element_that_moves": {"La": 0.53, "Y": 0.15, "O": 0.25}, "three_lowest_branches_share_of_lambda_percent": 39, "most_strongly_coupled_share_of_the_zone_that_gives_half_of_lambda_percent": 43, "superconducting_temperature_K": 10, "superconducting_temperature_at_other_mu_star_K": {"0.10": 12, "0.16": 8.0}, "superconducting_temperature_anisotropic_K": 11, "superconducting_temperature_by_mcmillans_formula_K": 11, "superconducting_temperature_by_allen_and_dynes_formula_K": 11, "superconducting_gap_meV": 1.6, "gap_spread_percent": 32, "london_penetration_depth_nm": 58, "coherence_length_nm": 35, "sommerfeld_coefficient_with_phonon_enhancement_mJ_per_K2_per_mol_of_formula_units": 13, "states_of_both_spins_at_fermi_level_per_eV_per_atom": 0.48, "plasma_energy_eV": 4.7, "root_mean_square_fermi_speed_1e6_m_per_s": 0.53, "coupling_weighted_logarithmic_mean_phonon_energy_meV": 18, "coupling_weighted_root_mean_square_phonon_energy_meV": 24, "lambda_times_mean_square_phonon_energy_meV2": 520, "phonon_energy_below_which_half_of_lambda_lies_meV": 15, "highest_phonon_energy_meV": 49}, "ground_state": {"method": "r²SCAN", "program": "dft", "energy_above_hull_meV_per_atom": 65, "magnetic_order": "none"}, "notes_on_the_results": {"notes": ["The anisotropic transition temperature is from equations that let the gap vary over the Fermi surface, and follow the density of states away from the Fermi level. At a quarter of that temperature, the middle 90% of the states at the Fermi level have gaps of 1.36 to 1.91 meV, a spread of 32% of their mean.", "With an eighth of the points on the mesh for the Fermi surface, λ comes out within 1%, and the transition 0.1 K lower. The full mesh's density of states is within 3% of the converged one. The phonons' own mesh wasn't refined. At q = (0, 0, 0.5) and q = (0.5, 0, 0.5) in the reciprocal axes of the cell that is given, where a distortion would double the primitive cell, the phonons are merely interpolated, so an instability there could be missed."]}, "run_times": {"this_property": ["r²SCAN single point, 2 runs (6 atoms): 7 s (144 k-points) and 12 s (1,125 k-points) on 4 vCPUs (Intel Xeon).", "r²SCAN relaxation (6 atoms, 540 k-points, 4 steps): 18 s on 4 vCPUs (Intel Xeon).", "r²SCAN DFPT electron–phonon coupling with its ground state, Boltzmann resistivity and Eliashberg equations (6 atoms, 288 k-points, 36-point q-mesh, 7,776-point fine k- and q-mesh): 28 min on 60 vCPUs (Intel Xeon).", "Together these used 28 vCPU-hours."]}}